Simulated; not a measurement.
{"formula": "MnMoO3(SeO3)·H2O", "space_group": "P-1", "property": "phonon spectrum", "method": {"name": "harmonic phonons by finite displacements in r²SCAN+U", "program": "The DFT code for the forces and phonopy 4.13 for the interpolation, with our own scripts for the force constants and sums", "known_error": "In our tests of r²SCAN on magnetic insulators, mostly with a U, the highest optical frequency at Γ, without any longitudinal shift, was typically 1% from the measured one and at worst 35% (17 crystals), and the entropy, which lacks the spins' part, up to 22% too low (4)."}, "notes": ["The force constants are from frozen waves at 8 distinct wavevectors, on a superlattice that is at least 10 Å across.", "The LO–TO splitting is from Born charges and ε∞ found by perturbation theory with PBEsol+U, on the crystal as relaxed in PBEsol+U, with a U of 3.9 eV on Mn and 4.38 eV on Mo, so the longitudinal modes and the highest frequency are less sure than the rest.", "The optical frequencies at Γ are without the shift of the longitudinal modes.", "The sums over the modes are given whether or not the crystal survives to each temperature, and leave out anharmonicity, thermal expansion and the spins' part.", "The forces are those of its calculated ferrimagnetic order at 0 K.", "An instability between the calculated wavevectors could be missed, as could a weak one to a uniform strain.", "The Debye temperature is that of a Debye spectrum with the same mean frequency, and can lie far from the usual one, which rests on the sound waves.", "The dispersion's lines are in the reciprocal axes of the conventional cell, and run from Γ up to the wave that doubles the primitive cell. A point with * is interpolated, which is least sure for the lowest branches, and can make a real mode imaginary. At ζ = 0 the longitudinal modes have their shift for that direction.", "Wavevectors q are in the reciprocal axes of the conventional cell.", "The remaining notes are on the crystal's structure and ground state.", "In our tests on oxides of divalent Mn or Ni, the gap in r²SCAN with a U was mostly too narrow, by up to 1.8 eV.", "r²SCAN+U can choose the wrong magnetic order, or give one to a crystal that really has none."], "caution": "Some of these results are doubtful; see the notes after them.", "structure": {"cell": {"a": 5.012, "b": 6.766, "c": 9.058, "alpha": 91.84, "beta": 96.97, "gamma": 110.09}, "sites": [["Mn", "1a", 0, 0, 0], ["Mn", "1h", 0.5, 0.5, 0.5], ["Mo", "2i", 0.2049, 0.9072, 0.6034], ["H", "2i", 0.398, 0.3775, 0.1343], ["H", "2i", 0.4563, 0.7262, 0.9838], ["Se", "2i", 0.1474, 0.6909, 0.2444], ["O", "2i", 0.1462, 0.9682, 0.7804], ["O", "2i", 0.1574, 0.1873, 0.5086], ["O", "2i", 0.223, 0.7866, 0.0816], ["O", "2i", 0.2637, 0.668, 0.6084], ["O", "2i", 0.3386, 0.5322, 0.276], ["O", "2i", 0.3662, 0.2705, 0.0527], ["O", "2i", 0.3723, 0.9116, 0.3756]], "relaxed_in": "r²SCAN+U (U = 1.7 eV on Mn and 2.7 eV on Mo)", "starting_structure": "a calculated one from the Materials Project"}, "values": {"has_imaginary_modes": null, "highest_frequency_cm-1": 3533, "optical_frequencies_at_gamma_cm-1": [59, 71, 79, 96, 104, 110, 116, 133, 139, 144, 152, 156, 156, 163, 171, 179, 185, 194, 195, 200, 211, 222, 222, 226, 256, 262, 274, 293, 298, 298, 316, 329, 348, 349, 356, 361, 394, 402, 425, 434, 444, 445, 467, 476, 498, 515, 549, 611, 663, 685, 685, 688, 706, 742, 789, 802, 802, 843, 844, 865, 879, 916, 939, 1548, 1558, 3384, 3390, 3475, 3485], "highest_longitudinal_frequency_at_gamma_cm-1": 3533, "frequencies_at_zone_boundary_cm-1": {"q = (0, 1/2, 0)": [14, 53, 56, 82, 84, 94, 95, 99, 106, 109, 119, 130, 142, 144, 151, 157, 169, 174, 176, 180, 192, 201, 210, 212, 224, 224, 228, 248, 272, 273, 294, 296, 299, 314, 331, 346, 353, 366, 379, 401, 404, 405, 423, 439, 454, 475, 478, 501, 518, 582, 629, 660, 677, 689, 703, 704, 742, 797, 803, 812, 840, 854, 877, 901, 915, 938, 1550, 1557, 3382, 3393, 3473, 3498], "q = (0, 1/2, 1/2)": [19, 49, 65, 68, 81, 82, 91, 101, 110, 111, 123, 131, 135, 143, 156, 158, 163, 174, 176, 188, 198, 198, 208, 218, 220, 231, 243, 245, 258, 272, 287, 296, 298, 323, 331, 339, 352, 367, 378, 396, 408, 409, 424, 433, 466, 468, 476, 500, 513, 568, 637, 666, 679, 690, 699, 702, 743, 795, 802, 812, 844, 857, 867, 899, 932, 933, 1550, 1557, 3382, 3395, 3472, 3493], "q = (0, 0, 1/2)": [26, 48, 56, 64, 76, 77, 82, 102, 113, 116, 124, 135, 143, 148, 148, 148, 161, 177, 180, 186, 187, 205, 213, 219, 224, 226, 237, 259, 269, 276, 291, 292, 298, 311, 329, 350, 351, 353, 368, 394, 403, 436, 438, 441, 447, 473, 490, 497, 526, 555, 623, 662, 685, 686, 706, 710, 742, 793, 801, 812, 850, 854, 872, 881, 940, 947, 1550, 1558, 3388, 3390, 3475, 3507], "q = (1/2, 1/2, 0)": [35, 70, 75, 82, 89, 90, 95, 106, 107, 116, 123, 139, 144, 153, 155, 157, 174, 178, 182, 186, 196, 199, 208, 215, 222, 234, 238, 246, 261, 265, 281, 293, 306, 309, 333, 354, 361, 368, 377, 390, 394, 429, 441, 442, 455, 459, 492, 499, 517, 549, 588, 653, 677, 698, 702, 730, 738, 793, 793, 812, 833, 844, 880, 899, 924, 925, 1553, 1567, 3388, 3409, 3474, 3487], "q = (1/2, 1/2, 1/2)": [43, 74, 76, 82, 82, 89, 97, 105, 106, 116, 126, 136, 140, 152, 156, 162, 169, 179, 181, 182, 190, 193, 213, 220, 228, 236, 240, 252, 256, 267, 281, 284, 305, 305, 335, 356, 362, 364, 374, 386, 404, 432, 441, 441, 454, 463, 490, 499, 518, 550, 590, 652, 675, 696, 704, 726, 738, 790, 799, 809, 841, 844, 881, 892, 924, 928, 1553, 1568, 3388, 3410, 3473, 3487], "q = (1/2, 0, 0)": [48, 72, 78, 88, 92, 96, 103, 107, 112, 115, 116, 134, 136, 142, 151, 165, 171, 182, 184, 190, 194, 200, 211, 214, 219, 222, 243, 253, 259, 279, 279, 297, 309, 316, 331, 344, 360, 367, 373, 397, 399, 415, 433, 439, 454, 463, 496, 497, 514, 577, 604, 650, 674, 696, 702, 720, 751, 789, 802, 805, 843, 850, 869, 876, 921, 925, 1553, 1565, 3396, 3401, 3473, 3483], "q = (1/2, 0, 1/2)": [50, 66, 78, 81, 91, 97, 102, 106, 115, 117, 128, 132, 139, 141, 144, 159, 173, 178, 182, 183, 192, 199, 210, 216, 232, 232, 243, 244, 261, 277, 283, 299, 304, 316, 326, 353, 363, 363, 366, 397, 401, 416, 431, 437, 445, 477, 492, 504, 511, 565, 602, 653, 676, 696, 704, 724, 735, 797, 803, 807, 844, 855, 870, 871, 921, 927, 1553, 1565, 3396, 3401, 3472, 3484]}, "dispersion_cm-1": {"(ζ, 0, 0)": {"ζ = 0": [0, 0, 0, 61, 71, 79, 96, 104, 113, 116, 133, 142, 146, 152, 156, 158, 169, 171, 181, 185, 195, 197, 200, 212, 222, 226, 240, 257, 272, 274, 296, 298, 303, 316, 329, 348, 349, 361, 372, 402, 404, 426, 434, 444, 445, 470, 476, 498, 515, 604, 611, 663, 685, 687, 688, 741, 742, 795, 802, 803, 844, 849, 866, 879, 917, 939, 1549, 1558, 3390, 3393, 3475, 3486], "ζ = 1/4*": [39, 45, 51, 68, 83, 92, 100, 103, 110, 118, 127, 135, 142, 149, 152, 162, 166, 177, 181, 183, 195, 198, 209, 215, 217, 225, 242, 258, 267, 270, 287, 300, 310, 317, 332, 340, 355, 365, 372, 397, 402, 423, 430, 444, 453, 462, 485, 499, 515, 587, 606, 656, 678, 694, 698, 730, 748, 790, 802, 806, 843, 850, 866, 879, 918, 933, 1551, 1562, 3392, 3398, 3474, 3485], "ζ = 1/2": [48, 72, 78, 88, 92, 96, 103, 107, 112, 115, 116, 134, 136, 142, 151, 165, 171, 182, 184, 190, 194, 200, 211, 214, 219, 222, 243, 253, 259, 279, 279, 297, 309, 316, 331, 344, 360, 367, 373, 397, 399, 415, 433, 439, 454, 463, 496, 497, 514, 577, 604, 650, 674, 696, 702, 720, 751, 789, 802, 805, 843, 850, 869, 876, 921, 925, 1553, 1565, 3396, 3401, 3473, 3483]}, "(0, ζ, 0)": {"ζ = 0": [0, 0, 0, 60, 71, 79, 97, 104, 110, 116, 133, 144, 148, 152, 156, 156, 165, 171, 179, 191, 195, 197, 200, 212, 222, 226, 226, 258, 265, 274, 298, 298, 300, 316, 329, 349, 349, 361, 362, 399, 402, 425, 434, 444, 453, 468, 476, 498, 522, 601, 611, 663, 685, 685, 688, 719, 742, 797, 802, 810, 844, 844, 879, 900, 916, 939, 1549, 1558, 3386, 3390, 3475, 3502], "ζ = 1/4*": [27, 35, 45, 57, 74, 86, 101, 103, 108, 112, 125, 140, 142, 147, 155, 160, 163, 172, 179, 183, 194, 201, 206, 211, 224, 225, 227, 252, 269, 275, 293, 295, 301, 315, 330, 348, 351, 362, 374, 395, 403, 421, 425, 444, 452, 471, 477, 499, 520, 589, 623, 662, 680, 688, 693, 714, 742, 795, 805, 811, 841, 850, 878, 901, 915, 939, 1549, 1558, 3383, 3392, 3474, 3500], "ζ = 1/2": [14, 53, 56, 82, 84, 94, 95, 99, 106, 109, 119, 130, 142, 144, 151, 157, 169, 174, 176, 180, 192, 201, 210, 212, 224, 224, 228, 248, 272, 273, 294, 296, 299, 314, 331, 346, 353, 366, 379, 401, 404, 405, 423, 439, 454, 475, 478, 501, 518, 582, 629, 660, 677, 689, 703, 704, 742, 797, 803, 812, 840, 854, 877, 901, 915, 938, 1550, 1557, 3382, 3393, 3473, 3498]}, "(0, 0, ζ)": {"ζ = 0": [0, 0, 0, 66, 71, 79, 98, 104, 110, 116, 133, 141, 148, 152, 156, 156, 167, 171, 179, 186, 195, 195, 200, 214, 222, 226, 234, 260, 269, 274, 294, 298, 298, 316, 329, 349, 350, 358, 361, 395, 402, 427, 444, 444, 446, 476, 490, 498, 518, 570, 611, 663, 685, 688, 705, 708, 742, 791, 802, 811, 844, 860, 873, 879, 939, 945, 1550, 1558, 3388, 3390, 3475, 3513], "ζ = 1/4*": [16, 29, 44, 64, 68, 78, 93, 104, 111, 118, 133, 135, 143, 149, 151, 153, 167, 177, 180, 182, 188, 201, 213, 215, 223, 228, 232, 260, 268, 276, 293, 295, 298, 314, 329, 350, 350, 354, 366, 394, 403, 430, 442, 443, 446, 474, 490, 497, 522, 562, 617, 663, 685, 687, 705, 709, 742, 792, 802, 811, 846, 858, 872, 880, 939, 946, 1550, 1558, 3388, 3390, 3475, 3510], "ζ = 1/2": [26, 48, 56, 64, 76, 77, 82, 102, 113, 116, 124, 135, 143, 148, 148, 148, 161, 177, 180, 186, 187, 205, 213, 219, 224, 226, 237, 259, 269, 276, 291, 292, 298, 311, 329, 350, 351, 353, 368, 394, 403, 436, 438, 441, 447, 473, 490, 497, 526, 555, 623, 662, 685, 686, 706, 710, 742, 793, 801, 812, 850, 854, 872, 881, 940, 947, 1550, 1558, 3388, 3390, 3475, 3507]}}, "density_of_states": {"bin_width_cm-1": 200, "percent_of_modes": [30, 26, 14, 11, 11, 0, 0, 3, 0, 0, 0, 0, 0, 0, 0, 0, 2, 3]}, "mean_frequency_cm-1": 585, "mean_frequency_by_element_cm-1": {"Mn": 174, "Mo": 277, "H": 1657, "Se": 252, "O": 429}, "debye_temperature_of_the_mean_frequency_K": 1122, "widest_gap_cm-1": 1814, "branch_groups": [{"branches": 49, "range_cm-1": [0, 538], "kinetic_energy_percent": {"O": 63, "Mn": 12, "Se": 11, "Mo": 11}}, {"branches": 2, "range_cm-1": [547, 637], "kinetic_energy_percent": {"O": 86}}, {"branches": 1, "range_cm-1": [650, 666], "kinetic_energy_percent": {"H": 79, "O": 18}}, {"branches": 5, "range_cm-1": [673, 751], "kinetic_energy_percent": {"H": 51, "O": 43}}, {"branches": 9, "range_cm-1": [785, 948], "kinetic_energy_percent": {"O": 74, "H": 14}}, {"branches": 2, "range_cm-1": [1548, 1568], "kinetic_energy_percent": {"H": 93}}, {"branches": 2, "range_cm-1": [3382, 3410], "kinetic_energy_percent": {"H": 95}}, {"branches": 1, "range_cm-1": [3471, 3475], "kinetic_energy_percent": {"H": 93}}, {"branches": 1, "range_cm-1": [3483, 3533], "kinetic_energy_percent": {"H": 92}}], "zero_point_energy_meV_per_atom": 108.8, "vibrational_free_energy_meV_per_atom": {"50 K": 109, "100 K": 107, "200 K": 97, "298 K": 81, "600 K": -1, "1000 K": -160}, "vibrational_entropy_J_per_K_mol_atoms": {"50 K": 1.7, "100 K": 5.5, "200 K": 12.8, "298 K": 18.9, "600 K": 32.3, "1000 K": 43.6}, "isochoric_heat_capacity_J_per_K_mol_atoms": {"50 K": 3.3, "100 K": 7.8, "200 K": 13.6, "298 K": 16.9, "600 K": 21.1, "1000 K": 22.8}, "isochoric_specific_heat_at_298_K_J_per_g_K": 0.589, "mean_on_site_force_constant_N_per_m": {"Mn": 130, "Mo": 763, "H": 256, "Se": 542, "O": 289}, "rms_displacement_along_one_axis_at_298_K_Å": null, "rms_displacement_along_one_axis_at_0_K_Å": null, "rms_displacement_by_axis_at_298_K_Å": null}, "ground_state": {"method": "r²SCAN+U", "program": "dft", "energy_above_hull_meV_per_atom": 0, "magnetic_order": "ferrimagnetic"}, "notes_on_the_results": {"notes": ["The mode of 14 cm⁻¹ at q = (0, 1/2, 0) is within the calculation's noise of zero, and so might be imaginary.", "The zone's boundary is listed only where a wave doubles the cell. The softest mode there has 82% of its kinetic energy on O and 14% on Se. O moves furthest.", "A mode at Γ or on the zone's boundary is too soft, beside the calculation's noise, to be sure of its frequency or that it's real, so the displacements are unsettled and may be far off, and the sums at 50 to 200 K are less sure than the rest.", "The remaining notes are on the crystal's structure and ground state.", "Its opposed Mn moments are equal, as in an antiferromagnet, and it counts as ferrimagnetic only because no symmetry relates their sites."]}, "run_times": {"this_property": ["r²SCAN+U single point, 344 runs (spin-polarised): from 15 s (24 atoms, 96 k-points) to 3.5 min (48 atoms, 48 k-points) on 16 vCPUs, summing to 9.0 h.", "PBEsol+U single point, 2 runs (24 atoms, spin-polarised): 11 s (140 k-points) and 15 s (40 k-points) on 16 vCPUs.", "PBEsol+U relaxation (24 atoms, 40 k-points, spin-polarised, 8 steps): 11 s on 16 vCPUs (AMD EPYC).", "PBEsol+U single point with band energies, 2 runs (24 atoms, 140 k-points, spin-polarised): 40 s (bands at 44 k-points) and 88 s (bands at 131 k-points) on 16 vCPUs (Intel Xeon).", "PBEsol+U DFPT permittivity and Born charges with their ground state (24 atoms, 60 k-points, further k-points of its own for the field's response, spin-polarised): 2.2 min on 16 vCPUs (Intel Xeon).", "phonopy, phonon spectrum and thermal properties from given force constants (24 atoms): 13 s on 4 vCPUs (AMD EPYC).", "phonopy, phonon density of states from given force constants (24 atoms): 7 s on 4 vCPUs (AMD EPYC).", "phonopy, phonon dispersion from given force constants (24 atoms): 2 s on 4 vCPUs (AMD EPYC).", "Together these used 145 vCPU-hours."]}}